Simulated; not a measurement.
{"material": "β-Al₁.₅In₀.₅O₃/β-Al₀.₂₅In₀.₂₅Ga₁.₅O₃ on β-Al₀.₂₅In₀.₂₅Ga₁.₅O₃(010)", "family": "junctions of β-Ga₂O₃'s alloys", "design": {"substrate": "beta-Al0.25In0.25Ga1.5O3", "face": "010", "first": "beta-Al1.5In0.5O3", "second": "beta-Al0.25In0.25Ga1.5O3"}, "junction": "β-Al₁.₅In₀.₅O₃/β-Al₀.₂₅In₀.₂₅Ga₁.₅O₃ on β-Al₀.₂₅In₀.₂₅Ga₁.₅O₃(010)", "structure": "β-gallia", "substrate": "β-Al₀.₂₅In₀.₂₅Ga₁.₅O₃", "face": "(010)", "method": {"program": "dft", "version": "0.2.0 for most permittivities and relaxations of superlattices", "settings": "PAW at 520 eV. Each layer is relaxed in r²SCAN as a strained bulk crystal. Its band edges are those of a dielectric-dependent hybrid, which is PBE0 with its share of exact exchange set once to the inverse of the layer's electronic permittivity in r²SCAN. r²SCAN adds the shifts from a finer k-mesh and from spin–orbit coupling. The potentials at the atoms of an r²SCAN superlattice line up the two layers, whose middles are held while the interfaces relax, and the barriers are the mean of its two interfaces'."}, "check_against_measurements": {"summary": "The barrier for electrons was compared with 10 measured junctions of β-(Al,Ga)₂O₃ on β-Ga₂O₃ (Bhuiyan et al., 2020, 2021 and 2023; Wakabayashi et al., 2018), each a valence offset from photoemission plus measured gaps, with up to 52% Al, which was rounded to eighths. Its mean error was 0.07 eV in a value and 0.12 eV in a change between two junctions, but nine of the ten come from one laboratory and are uncertain by 0.15 to 0.2 eV, and four are on (100), which isn't offered here since its calculated value depends by up to 0.2 eV on where the alloy's cell is cut. The barrier for holes, on which the type of alignment rests, failed its check, and the face's effect, alloys with In or more Al, other substrates and the gaps are unchecked.", "properties": {"barrier for electrons": {"bar": "met", "least_change_taken_as_resolved": "0.2 eV"}}, "failed": {"barrier for holes": "an error in a change of 0.133 eV, against a bar of 0.06 and 0.125 for predicting no change"}}, "warnings": "An alloy is one small ordered cell, the interfaces are undoped, and the atoms don't vibrate. Whether a layer could be grown, or would relax its strain, separate or take another structure, is untested.", "definitions": "The barrier for electrons is the second layer's conduction edge less the first's, and that for holes is the first's valence edge less the second's. Of the four methods, the last is the result, and the only one that the check against measurements speaks of. The substrate only sets the lattice in the plane. Strain is positive under tension, against a lattice that in an alloy is interpolated linearly between calculated ones.", "barriers_from_the_first_layer_into_the_second_eV": {"r²SCAN": {"electrons": -0.774, "holes": 0.074}, "HSE06": {"electrons": -0.675, "holes": 0.035}, "dielectric-dependent hybrid": {"electrons": -0.816, "holes": -0.246}, "that hybrid with spin–orbit coupling": {"electrons": -0.817, "holes": -0.247}}, "calculated_alignment": "straddling (type I)", "layers": [{"material": "β-Al₁.₅In₀.₅O₃", "is_an_ordered_model_of_an_alloy": true, "strains_along_the_cell_vectors_in_the_plane_percent": [1.14, 0.79], "principal_strains_in_the_plane_percent": [0.54, 1.25], "strain_along_the_growth_percent": 0.05, "mean_bonds_A": {"In–O": 2.147, "Al–O": 1.977, "Al–O in tetrahedra": 1.78}, "electronic_permittivity_r2scan": 3.22, "share_of_exact_exchange": 0.31, "orbitals_of_the_edges_r2scan": {"valence": {"O 2p": 0.969, "Al 3p": 0.02}, "conduction": {"O 2s": 0.279, "O 2p": 0.092, "In 5s": 0.325, "In 5p": 0.02, "Al 3s": 0.275, "Al 3p": 0.009}}, "gap_eV": {"r²SCAN": 3.607, "HSE06": 4.663, "dielectric-dependent hybrid": 6.006, "that hybrid with spin–orbit coupling": 6.008}, "structure_before_relaxing_A": {"symbols": ["O", "O", "O", "O", "O", "O", "O", "O", "O", "O", "O", "O", "In", "In", "Al", "Al", "Al", "Al", "Al", "Al"], "cell": [[5.838, 0.0, 0.0], [-2.859369, 12.045265, 0.0], [0.0, 0.0, 3.018788]], "positions": [[0.170384, 1.987469, 0.0], [2.792123, 2.083831, 0.0], [0.082119, 5.974451, 0.0], [2.896512, 6.070814, 0.0], [0.186507, 9.961434, 0.0], [2.808247, 10.057796, 0.0], [4.326197, 0.048181, 1.509394], [1.616192, 3.938802, 1.509394], [4.237931, 4.035164, 1.509394], [-1.259301, 8.010101, 1.509394], [1.362438, 8.106463, 1.509394], [-1.347566, 11.997084, 1.509394], [3.032682, 4.09539, 0.0], [-0.054052, 7.949875, 0.0], [1.375633, 1.927242, 1.509394], [1.602998, 10.118023, 1.509394], [4.383867, 1.084074, 0.0], [-1.405236, 10.961191, 0.0], [0.024449, 4.938559, 1.509394], [2.954182, 7.106706, 1.509394]]}, "structure_after_relaxing_A": {"symbols": ["O", "O", "O", "O", "O", "O", "O", "O", "O", "O", "O", "O", "In", "In", "Al", "Al", "Al", "Al", "Al", "Al"], "cell": [[5.838, 0.0, 0.0], [-2.859369, 12.045265, 0.0], [0.0, 0.0, 3.036382]], "positions": [[0.160405, 1.760032, -0.0], [2.755734, 1.888861, -0.0], [0.127245, 5.771064, 0.0], [2.851386, 6.274201, -0.0], [0.222897, 10.156404, 0.0], [2.818226, 10.285233, 0.0], [4.334078, 0.102238, 1.518191], [1.426563, 3.738595, 1.518191], [4.349927, 4.02044, 1.518191], [-1.371296, 8.024825, 1.518191], [1.552068, 8.306669, 1.518191], [-1.355448, 11.943027, 1.518191], [2.944228, 4.080319, 0.0], [0.034403, 7.964946, -0.0], [1.323997, 1.747683, 1.518191], [1.654634, 10.297582, 1.518191], [4.365744, 1.019844, -0.0], [-1.387113, 11.025421, 0.0], [0.029019, 4.845452, 1.518191], [2.949612, 7.199813, 1.518191]]}}, {"material": "β-Al₀.₂₅In₀.₂₅Ga₁.₅O₃", "is_an_ordered_model_of_an_alloy": true, "strains_along_the_cell_vectors_in_the_plane_percent": [0.0, 0.0], "principal_strains_in_the_plane_percent": [0.0, 0.0], "strain_along_the_growth_percent": -0.11, "mean_bonds_A": {"In–O": 2.138, "Ga–O": 2.009, "Al–O": 1.953, "Ga–O in tetrahedra": 1.846}, "electronic_permittivity_r2scan": 3.7, "share_of_exact_exchange": 0.27, "orbitals_of_the_edges_r2scan": {"valence": {"O 2p": 0.985, "Ga 3d": 0.011}, "conduction": {"O 2s": 0.303, "O 2p": 0.037, "In 5s": 0.122, "Ga 4s": 0.486, "Ga 4p": 0.013, "Al 3s": 0.038}}, "gap_eV": {"r²SCAN": 2.907, "HSE06": 4.023, "dielectric-dependent hybrid": 4.943, "that hybrid with spin–orbit coupling": 4.944}, "structure_before_relaxing_A": {"symbols": ["O", "O", "O", "O", "O", "O", "O", "O", "O", "O", "O", "O", "In", "Ga", "Ga", "Al", "Ga", "Ga", "Ga", "Ga"], "cell": [[5.838, 0.0, 0.0], [-2.859369, 12.045265, 0.0], [0.0, 0.0, 3.07]], "positions": [[0.170384, 1.987469, 0.0], [2.792123, 2.083831, 0.0], [0.082119, 5.974451, 0.0], [2.896512, 6.070814, 0.0], [0.186507, 9.961434, 0.0], [2.808247, 10.057796, 0.0], [4.326197, 0.048181, 1.535], [1.616192, 3.938802, 1.535], [4.237931, 4.035164, 1.535], [-1.259301, 8.010101, 1.535], [1.362438, 8.106463, 1.535], [-1.347566, 11.997084, 1.535], [3.032682, 4.09539, 0.0], [-0.054052, 7.949875, 0.0], [1.375633, 1.927242, 1.535], [1.602998, 10.118023, 1.535], [4.383867, 1.084074, 0.0], [-1.405236, 10.961191, 0.0], [0.024449, 4.938559, 1.535], [2.954182, 7.106706, 1.535]]}, "structure_after_relaxing_A": {"symbols": ["O", "O", "O", "O", "O", "O", "O", "O", "O", "O", "O", "O", "In", "Ga", "Ga", "Al", "Ga", "Ga", "Ga", "Ga"], "cell": [[5.838, 0.0, 0.0], [-2.859369, 12.045265, 0.0], [0.0, 0.0, 3.066602]], "positions": [[0.116045, 1.82715, 0.0], [2.734775, 1.92973, 0.0], [0.149248, 6.06958, 0.0], [2.947449, 6.262261, 0.0], [0.217657, 9.993503, 0.0], [2.738168, 10.078665, 0.0], [4.30809, -0.066874, 1.533301], [1.507021, 3.863717, 1.533301], [4.409213, 4.040103, 1.533301], [-1.200898, 8.090508, 1.533301], [1.393173, 8.232829, 1.533301], [-1.392263, 11.906532, 1.533301], [3.017743, 4.115413, 0.0], [0.001959, 8.01616, 0.0], [1.304704, 1.792245, 1.533301], [1.579164, 10.138457, 1.533301], [4.330613, 0.953373, 0.0], [-1.44043, 10.889695, 0.0], [0.070753, 5.041457, 1.533301], [2.994123, 7.278145, 1.533301]]}}], "superlattice": {"thicknesses_A": {"β-Al₀.₂₅In₀.₂₅Ga₁.₅O₃": 10.7, "β-Al₁.₅In₀.₅O₃": 10.6}, "atoms_held": [2, 5, 9, 12, 16, 19, 22, 25, 29, 32, 36, 39, 44, 47, 50, 53, 58, 61, 64, 67, 71, 74, 78, 81, 85, 88, 93, 96, 100, 103, 107, 110, 113, 116, 121, 124, 127, 130, 135, 138], "structure_before_relaxing_A": {"symbols": ["O", "O", "O", "O", "O", "O", "O", "O", "O", "O", "O", "O", "O", "O", "O", "O", "O", "O", "O", "O", "O", "O", "O", "O", "O", "O", "O", "O", "O", "O", "O", "O", "O", "O", "O", "O", "O", "O", "O", "O", "O", "O", "In", "In", "In", "In", "Ga", "Ga", "Ga", "Ga", "Ga", "Ga", "Al", "Al", "Al", "Al", "Ga", "Ga", "Ga", "Ga", "Ga", "Ga", "Ga", "Ga", "Ga", "Ga", "Ga", "Ga", "Ga", "Ga", "O", "O", "O", "O", "O", "O", "O", "O", "O", "O", "O", "O", "O", "O", "O", "O", "O", "O", "O", "O", "O", "O", "O", "O", "O", "O", "O", "O", "O", "O", "O", "O", "O", "O", "O", "O", "O", "O", "O", "O", "O", "O", "In", "In", "In", "In", "In", "In", "In", "Al", "Al", "Al", "Al", "Al", "Al", "Al", "Al", "Al", "Al", "Al", "Al", "Al", "Al", "Al", "Al", "Al", "Al", "Al", "Al", "Al"], "cell": [[5.838, 0.0, 0.0], [-2.859369, 12.045265, 0.0], [0.0, 0.0, 21.360444]], "positions": [[0.116045, 1.82715, 0.0], [0.116045, 1.82715, 3.066602], [0.116045, 1.82715, 6.133204], [0.116045, 1.82715, 9.199806], [2.734775, 1.92973, 3.066602], [2.734775, 1.92973, 6.133204], [2.734775, 1.92973, 9.199806], [0.149248, 6.06958, 0.0], [0.149248, 6.06958, 3.066602], [0.149248, 6.06958, 6.133204], [0.149248, 6.06958, 9.199806], [2.947449, 6.262261, 3.066602], [2.947449, 6.262261, 6.133204], [2.947449, 6.262261, 9.199806], [0.217657, 9.993503, 0.0], [0.217657, 9.993503, 3.066602], [0.217657, 9.993503, 6.133204], [0.217657, 9.993503, 9.199806], [2.738168, 10.078665, 3.066602], [2.738168, 10.078665, 6.133204], [2.738168, 10.078665, 9.199806], [1.448721, 11.978391, 1.533301], [1.448721, 11.978391, 4.599903], [1.448721, 11.978391, 7.666505], [1.507021, 3.863717, 1.533301], [1.507021, 3.863717, 4.599903], [1.507021, 3.863717, 7.666505], [1.507021, 3.863717, 10.733107], [4.409213, 4.040103, 1.533301], [4.409213, 4.040103, 4.599903], [4.409213, 4.040103, 7.666505], [-1.200898, 8.090508, 1.533301], [-1.200898, 8.090508, 4.599903], [-1.200898, 8.090508, 7.666505], [-1.200898, 8.090508, 10.733107], [1.393173, 8.232829, 1.533301], [1.393173, 8.232829, 4.599903], [1.393173, 8.232829, 7.666505], [-1.392263, 11.906532, 1.533301], [-1.392263, 11.906532, 4.599903], [-1.392263, 11.906532, 7.666505], [-1.392263, 11.906532, 10.733107], [3.017743, 4.115413, 0.0], [3.017743, 4.115413, 3.066602], [3.017743, 4.115413, 6.133204], [3.017743, 4.115413, 9.199806], [0.001959, 8.01616, 3.066602], [0.001959, 8.01616, 6.133204], [0.001959, 8.01616, 9.199806], [1.304704, 1.792245, 1.533301], [1.304704, 1.792245, 4.599903], [1.304704, 1.792245, 7.666505], [1.579164, 10.138457, 1.533301], [1.579164, 10.138457, 4.599903], [1.579164, 10.138457, 7.666505], [1.579164, 10.138457, 10.733107], [4.330613, 0.953373, 0.0], [4.330613, 0.953373, 3.066602], [4.330613, 0.953373, 6.133204], [4.330613, 0.953373, 9.199806], [-1.44043, 10.889695, 3.066602], [-1.44043, 10.889695, 6.133204], [-1.44043, 10.889695, 9.199806], [0.070753, 5.041457, 1.533301], [0.070753, 5.041457, 4.599903], [0.070753, 5.041457, 7.666505], [2.994123, 7.278145, 1.533301], [2.994123, 7.278145, 4.599903], [2.994123, 7.278145, 7.666505], [2.994123, 7.278145, 10.733107], [0.160405, 1.760032, 12.251298], [0.160405, 1.760032, 15.28768], [0.160405, 1.760032, 18.324062], [2.755734, 1.888861, 12.251298], [2.755734, 1.888861, 15.28768], [2.755734, 1.888861, 18.324062], [2.755734, 1.888861, 0.0], [0.127245, 5.771064, 12.251298], [0.127245, 5.771064, 15.28768], [0.127245, 5.771064, 18.324062], [2.851386, 6.274201, 12.251298], [2.851386, 6.274201, 15.28768], [2.851386, 6.274201, 18.324062], [2.851386, 6.274201, 0.0], [0.222897, 10.156404, 12.251298], [0.222897, 10.156404, 15.28768], [0.222897, 10.156404, 18.324062], [2.818226, 10.285233, 12.251298], [2.818226, 10.285233, 15.28768], [2.818226, 10.285233, 18.324062], [2.818226, 10.285233, 0.0], [4.334078, 0.102238, 10.733107], [4.334078, 0.102238, 13.769489], [4.334078, 0.102238, 16.805871], [4.334078, 0.102238, 19.842253], [1.426563, 3.738595, 13.769489], [1.426563, 3.738595, 16.805871], [1.426563, 3.738595, 19.842253], [4.349927, 4.02044, 10.733107], [4.349927, 4.02044, 13.769489], [4.349927, 4.02044, 16.805871], [4.349927, 4.02044, 19.842253], [-1.371296, 8.024825, 13.769489], [-1.371296, 8.024825, 16.805871], [-1.371296, 8.024825, 19.842253], [1.552068, 8.306669, 10.733107], [1.552068, 8.306669, 13.769489], [1.552068, 8.306669, 16.805871], [1.552068, 8.306669, 19.842253], [-1.355448, 11.943027, 13.769489], [-1.355448, 11.943027, 16.805871], [-1.355448, 11.943027, 19.842253], [2.944228, 4.080319, 12.251298], [2.944228, 4.080319, 15.28768], [2.944228, 4.080319, 18.324062], [0.034403, 7.964946, 12.251298], [0.034403, 7.964946, 15.28768], [0.034403, 7.964946, 18.324062], [0.034403, 7.964946, 0.0], [1.323997, 1.747683, 10.733107], [1.323997, 1.747683, 13.769489], [1.323997, 1.747683, 16.805871], [1.323997, 1.747683, 19.842253], [1.654634, 10.297582, 13.769489], [1.654634, 10.297582, 16.805871], [1.654634, 10.297582, 19.842253], [4.365744, 1.019844, 12.251298], [4.365744, 1.019844, 15.28768], [4.365744, 1.019844, 18.324062], [-1.387113, 11.025421, 12.251298], [-1.387113, 11.025421, 15.28768], [-1.387113, 11.025421, 18.324062], [-1.387113, 11.025421, 0.0], [0.029019, 4.845452, 10.733107], [0.029019, 4.845452, 13.769489], [0.029019, 4.845452, 16.805871], [0.029019, 4.845452, 19.842253], [2.949612, 7.199813, 13.769489], [2.949612, 7.199813, 16.805871], [2.949612, 7.199813, 19.842253]]}, "structure_after_relaxing_A": {"symbols": ["O", "O", "O", "O", "O", "O", "O", "O", "O", "O", "O", "O", "O", "O", "O", "O", "O", "O", "O", "O", "O", "O", "O", "O", "O", "O", "O", "O", "O", "O", "O", "O", "O", "O", "O", "O", "O", "O", "O", "O", "O", "O", "In", "In", "In", "In", "Ga", "Ga", "Ga", "Ga", "Ga", "Ga", "Al", "Al", "Al", "Al", "Ga", "Ga", "Ga", "Ga", "Ga", "Ga", "Ga", "Ga", "Ga", "Ga", "Ga", "Ga", "Ga", "Ga", "O", "O", "O", "O", "O", "O", "O", "O", "O", "O", "O", "O", "O", "O", "O", "O", "O", "O", "O", "O", "O", "O", "O", "O", "O", "O", "O", "O", "O", "O", "O", "O", "O", "O", "O", "O", "O", "O", "O", "O", "O", "O", "In", "In", "In", "In", "In", "In", "In", "Al", "Al", "Al", "Al", "Al", "Al", "Al", "Al", "Al", "Al", "Al", "Al", "Al", "Al", "Al", "Al", "Al", "Al", "Al", "Al", "Al"], "cell": [[5.838, 0.0, 0.0], [-2.859369, 12.045265, 0.0], [0.0, 0.0, 21.360444]], "positions": [[0.163367, 1.816173, -0.063412], [0.12472, 1.831886, 3.058733], [0.116045, 1.82715, 6.133204], [0.161634, 1.80576, 9.265185], [2.730723, 1.915308, 3.072181], [2.734775, 1.92973, 6.133204], [2.722983, 1.914112, 9.254951], [0.135635, 5.845163, -0.086997], [0.132766, 6.049732, 3.038663], [0.149248, 6.06958, 6.133204], [0.145486, 6.000054, 9.292892], [2.910481, 6.219505, 3.093685], [2.947449, 6.262261, 6.133204], [2.906333, 6.211132, 9.16786], [0.214645, 10.139174, -0.002349], [0.225829, 10.014524, 3.079294], [0.217657, 9.993503, 6.133204], [0.225996, 10.026746, 9.185777], [2.740725, 10.130103, 3.073616], [2.738168, 10.078665, 6.133204], [2.744532, 10.164407, 9.199285], [1.463575, 12.037223, 1.525911], [1.448721, 11.978391, 4.599903], [1.45236, 12.009335, 7.679743], [1.501963, 3.825663, 1.544435], [1.507021, 3.863717, 4.599903], [1.497177, 3.855123, 7.66112], [1.444749, 3.791539, 10.720863], [4.369821, 3.993193, 1.522571], [4.409213, 4.040103, 4.599903], [4.411341, 4.034826, 7.668006], [-1.275685, 8.102814, 1.689486], [-1.200898, 8.090508, 4.599903], [-1.190925, 8.057016, 7.650433], [-1.270156, 8.102381, 10.564372], [1.442357, 8.279543, 1.616709], [1.393173, 8.232829, 4.599903], [1.402496, 8.237294, 7.672877], [-1.37959, 11.898226, 1.489805], [-1.392263, 11.906532, 4.599903], [-1.383871, 11.9186, 7.661664], [-1.369756, 11.951352, 10.772672], [2.966012, 4.107754, -0.000993], [3.010443, 4.082463, 3.077138], [3.017743, 4.115413, 6.133204], [3.001063, 4.07474, 9.193312], [0.011992, 8.030386, 3.111837], [0.001959, 8.01616, 6.133204], [0.024573, 8.018326, 9.151696], [1.303747, 1.770268, 1.510976], [1.304704, 1.792245, 4.599903], [1.291647, 1.790642, 7.679336], [1.623151, 10.207482, 1.525892], [1.579164, 10.138457, 4.599903], [1.583317, 10.169681, 7.680874], [1.62071, 10.224455, 10.742776], [4.34868, 1.000006, -0.019136], [4.337888, 0.964163, 3.077759], [4.330613, 0.953373, 6.133204], [4.350664, 0.977548, 9.223544], [-1.426756, 10.909445, 3.051044], [-1.44043, 10.889695, 6.133204], [-1.418913, 10.941028, 9.224495], [0.046502, 4.963181, 1.535351], [0.070753, 5.041457, 4.599903], [0.067652, 5.05094, 7.692973], [2.972515, 7.23532, 1.570916], [2.994123, 7.278145, 4.599903], [2.996385, 7.265808, 7.664954], [2.979728, 7.230231, 10.689347], [0.15379, 1.767982, 12.25714], [0.160405, 1.760032, 15.28768], [0.160846, 1.765622, 18.314514], [2.762694, 1.898132, 12.235139], [2.755734, 1.888861, 15.28768], [2.755253, 1.888521, 18.325424], [2.717583, 1.921293, -0.053089], [0.140702, 5.791717, 12.275085], [0.127245, 5.771064, 15.28768], [0.125825, 5.779874, 18.30736], [2.891346, 6.276868, 12.279938], [2.851386, 6.274201, 15.28768], [2.86053, 6.285107, 18.328177], [2.901711, 6.285244, -0.022597], [0.214504, 10.13326, 12.253835], [0.222897, 10.156404, 15.28768], [0.221909, 10.143178, 18.307879], [2.819914, 10.218283, 12.247277], [2.818226, 10.285233, 15.28768], [2.826515, 10.256277, 18.311432], [2.809724, 10.212584, 0.00566], [4.323804, 0.016658, 10.790102], [4.335524, 0.090315, 13.772372], [4.334078, 0.102238, 16.805871], [4.332966, 0.038805, 19.776027], [1.43628, 3.737406, 13.762262], [1.426563, 3.738595, 16.805871], [1.43999, 3.760013, 19.82925], [4.392754, 4.074144, 10.723062], [4.356735, 4.011045, 13.771823], [4.349927, 4.02044, 16.805871], [4.36001, 4.01802, 19.833089], [-1.36742, 8.0438, 13.753583], [-1.371296, 8.024825, 16.805871], [-1.382924, 8.076759, 19.85716], [1.451716, 8.284294, 10.636992], [1.539202, 8.301455, 13.759107], [1.552068, 8.306669, 16.805871], [1.53419, 8.301413, 19.852243], [-1.361672, 11.940964, 13.765927], [-1.355448, 11.943027, 16.805871], [-1.369876, 11.928773, 19.838122], [2.969507, 4.094176, 12.235818], [2.944228, 4.080319, 15.28768], [2.94746, 4.093343, 18.32317], [0.013806, 7.950049, 12.206429], [0.034403, 7.964946, 15.28768], [0.025634, 7.960925, 18.333324], [-0.000473, 7.977688, 0.043979], [1.333736, 1.767723, 10.760759], [1.319558, 1.752928, 13.772783], [1.323997, 1.747683, 16.805871], [1.342719, 1.752045, 19.809483], [1.646374, 10.277049, 13.772791], [1.654634, 10.297582, 16.805871], [1.655184, 10.252477, 19.826249], [4.365078, 1.010149, 12.260306], [4.365744, 1.019844, 15.28768], [4.368092, 1.023929, 18.310202], [-1.398245, 10.996625, 12.263788], [-1.387113, 11.025421, 15.28768], [-1.386385, 11.009941, 18.316385], [-1.405285, 10.981384, -0.021892], [0.062257, 4.923951, 10.726791], [0.034924, 4.842497, 13.772766], [0.029019, 4.845452, 16.805871], [0.035224, 4.846753, 19.815935], [2.95137, 7.218195, 13.780485], [2.949612, 7.199813, 16.805871], [2.950251, 7.225977, 19.836006]]}}, "run_times": ["r²SCAN relaxation of a strained layer in the DFT code, 2 runs (20 atoms): 21 to 59 s each on 16 vCPUs (AMD EPYC).", "r²SCAN bands and permittivity of a strained layer in the DFT code, 2 runs (20 atoms): 83 to 86 s each on 16 vCPUs (AMD EPYC, Intel Xeon).", "r²SCAN, HSE06, dielectric-dependent hybrid and spin–orbit levels of a strained layer in the DFT code, 2 runs (20 atoms): 61 to 95 s each on 16 vCPUs (AMD EPYC).", "r²SCAN relaxation of the superlattice (140 atoms): 102 s on 16 vCPUs (AMD EPYC)."]}